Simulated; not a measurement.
{"formula": "NbNi3", "space_group": "Pmmn", "property": "relaxed structure and ground state", "method": {"name": "RPBE", "program": "dft", "in_general": "The crystal is relaxed with density functional theory in a plane-wave PAW code, using RPBE, a GGA functional, with spin. DFT starts from a learned potential's guess (PET-MAD or PET-OMat) where that lies near the starting structure, and from the starting structure too where the guess goes far. A few collinear magnetic orders are tried wherever a moment survives, and the relaxation keeps the starting symmetry unless such an order lowers it. All this is at 0 K, for perfectly ordered crystals, without zero-point energy, spin–orbit coupling, a Hubbard U or long-range dispersion forces."}, "values": {"volume_Å3_per_atom": 12.68, "density_g_per_cm3": 8.81, "formation_energy_eV_per_atom": -0.299, "band_gap_eV": 0.0, "magnetic_order": "none"}, "structure": {"origin_choice": 2, "cell": {"a": 4.287, "b": 5.158, "c": 4.588}, "sites": [["Nb", "2a", 0.25, 0.25, 0.1509], ["Ni", "2b", 0.25, 0.75, 0.1809], ["Ni", "4e", 0.25, 0.0006, 0.6595]], "relaxed_in": "RPBE", "starting_structure": "a measured one from the Crystallography Open Database", "before_relaxation": {"space_group": "Pmmn", "origin_choice": 2, "cell": {"a": 4.25, "b": 5.11, "c": 4.54}, "sites": [["Nb", "2a", 0.25, 0.25, 0.167], ["Ni", "2b", 0.25, 0.75, 0.167], ["Ni", "4e", 0.25, 0, 0.667]]}}, "measured": ["Measured at an unlisted temperature: a = 4.250 Å, b = 5.110 Å and c = 4.540 Å (Zhurnal Neorganicheskoi Khimii 3, 1626, 1958; COD 1522733). The relaxed volume is 2.9% larger. In the measured cell, the relaxed fractional coordinates put every atom within 0.08 Å of its measured place."], "notes_on_the_results": {"notes": ["Relaxed NbNi₃: space group Pmmn, 8 atoms in the primitive cell, 12.68 Å³ per atom, 8.81 g/cm³", "Neighbours: Nb has 12 Ni at 2.58 to 2.66 Å [anticuboctahedron]. Ni1 has 8 Ni (2 at 2.55, 4 at 2.60 and 2 at 2.72 Å) and 4 Nb (2 at 2.58 and 2 at 2.63 Å) [anticuboctahedron]. Ni2 has 8 Ni at 2.55 to 2.72 Å and 4 Nb (1 at 2.60, 2 at 2.65 and 1 at 2.66 Å) [anticuboctahedron]. The shortest Nb–Nb distance is 3.63 Å.", "Formation energy: −0.299 eV per atom, from bcc Nb (space group Im-3m) and ferromagnetic fcc Ni (space group Fm-3m).", "Magnetism: no moments. No lower state came from starting with parallel or opposed spins.", "Band gap (RPBE): none, so it is a metal. The density of states at the Fermi level, averaged over about 0.1 eV, is 0.71 per eV per atom."]}, "run_times": {"this_calculation": ["RPBE single point, 13 runs: from 4 s (8 atoms, 300 k-points, light settings) to 15 s (8 atoms, 300 k-points, spin-polarised, light settings) on 4 vCPUs, summing to 2.1 min.", "RPBE relaxation (8 atoms, 420 k-points, 6 steps): 28 s on 4 vCPUs (Intel Xeon).", "RPBE single point with band energies (8 atoms, 448 k-points, bands at 360 k-points): 25 s on 4 vCPUs (Intel Xeon).", "Together these used 12 vCPU-minutes."]}}